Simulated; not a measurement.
{"formula": "Cs5U2S4ICl8", "space_group": "Immm", "property": "a calculation that gave no result", "of": {"calculation": "small strains"}, "method": {"name": "small strains, for the crystal as relaxed in r²SCAN+rVV10", "program": "The DFT code for the ground state"}, "notes": ["The remaining notes are on the crystal's structure and ground state.", "A partly filled 5f shell has several states in r²SCAN, and a calculation can end in one that is up to 0.1 eV per atom above the lowest, with another gap and another ranking of the magnetic orders.", "The ground state's moments on uranium are the spins alone, without the orbital moments that spin–orbit coupling brings. The real moments on uranium, and their order, may be quite different, or they may vanish.", "r²SCAN puts the filled 5f levels of uranium too high and the empty ones too low, so the real gap may be much wider than r²SCAN's, as it was by 1.5 to 2 eV in our tests of three dioxides.", "The ground state leaves out spin–orbit coupling, which may narrow its gap.", "r²SCAN+rVV10 can choose the wrong magnetic order, or give one to a crystal that really has none."], "structure": {"cell": {"a": 7.429, "b": 10.465, "c": 17.278}, "sites": [["Cs", "2a", 0, 0, 0], ["Cs", "8l", 0, 0.2624, 0.3366], ["U", "4j", 0.5, 0, 0.3914], ["S", "8n", 0.2445, 0.4014, 0], ["I", "2b", 0, 0.5, 0.5], ["Cl", "8l", 0, 0.241, 0.1384], ["Cl", "8m", 0.2551, 0, 0.2782]], "relaxed_in": "r²SCAN+rVV10", "starting_structure": "a calculated one from the Materials Project"}, "ground_state": {"method": "r²SCAN+rVV10", "program": "dft", "energy_above_hull_meV_per_atom": 0, "magnetic_order": "antiferromagnetic"}, "notes_on_the_results": {"notes": ["A strained cell's calculation didn't finish."]}, "run_times": {"this_calculation": ["r²SCAN+rVV10 relaxation in a fixed cell for the elastic constants, 3 runs (80 atoms, 24 k-points, spin-polarised): from 61 min (7 steps) to 4.5 h (6 steps) on 32 vCPUs, summing to 9.7 h.", "r²SCAN+rVV10 relaxation in a fixed cell for the elastic constants, with its SCF unconverged, 4 runs (80 atoms, 24 k-points, spin-polarised): from 19 min to 2.0 h (2 steps) on 32 vCPUs (AMD EPYC), summing to 4.0 h.", "r²SCAN+rVV10 relaxation in a fixed cell for the elastic constants, out of memory (80 atoms, 24 k-points, spin-polarised): 12 s on 32 vCPUs (AMD EPYC).", "Together these used 437 vCPU-hours."]}}